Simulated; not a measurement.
{"formula": "LaRuIrP2", "space_group": "P4/nmm", "property": "orbital make-up of the electronic states", "method": {"name": "r²SCAN, with Löwdin's projections of the states", "program": "our DFT code", "known_error": "In our tests on 61 crystals, our DFT code and VASP agreed within 0.05 eV on a centre and 1 point on a share nine times in ten, but another choice of orbitals often changes a share by 10 to 60% of itself, and typically moves a centre by 0.1 eV, or by 0.3 for an early metal's d and 0.7 for a metal's p."}, "notes": ["Our DFT code projects the states on free atoms' orbitals, made orthogonal by Löwdin's method, and our own script averages over energy, so counts and shares are approximate.", "A shell's centre is the mean energy of the middle 80% of its filled states, over all its element's atoms, and its marks are the means around their 10% and 90% points. Its count includes its share of the bonds, so a formally empty shell has one too.", "Energies are from the Fermi level, and states are counted down to −12 eV, or −17 for La 5d and P 3p. A shell may have gaps between its marks, so its centre is a mean and needn't be a level. Weight in a distant band can pull a mark far out, and the centre too.", "Densities of states are of both spins, and are converged to about 5%, except beside narrow peaks and in dips. Those at the Fermi level are averaged over about 0.1 eV, so beside a steep edge they take in its tail.", "The rest of the states lies in shells that aren't named, such as most elements' outer s, or in no orbital, as between the atoms. Most metals' empty p shells aren't projected on, so their neighbours' counts and shares take in part of that weight.", "The d shell of La is wide enough to take in part of the neighbours' states, so its weight in the filled states and at the Fermi level can be too high.", "The f shell of La is empty in the free atom, so its count is mixed in from other states, and its weight in the filled states and at the Fermi level depends much on the projection.", "These states are calculated without spin–orbit coupling, which would split Ir 5d."], "structure": {"origin_choice": 2, "cell": {"a": 4.23, "c": 9.491}, "sites": [["La", "2c", 0.25, 0.25, 0.2603], ["Ru", "2a", 0.75, 0.25, 0], ["Ir", "2c", 0.25, 0.25, 0.6115], ["P", "2b", 0.75, 0.25, 0.5], ["P", "2c", 0.25, 0.25, 0.8766]], "relaxed_in": "r²SCAN", "starting_structure": "a calculated one from the Open Quantum Materials Database"}, "values": {"filled_shells": {"La 5d": {"electrons_per_atom": 2.3, "centre_eV": -3.21, "lower_mark_eV": null, "upper_mark_eV": -0.6}, "La 4f": {"electrons_per_atom": 0.2, "centre_eV": -2.15, "lower_mark_eV": -5.9, "upper_mark_eV": -0.5}, "Ru 4d": {"electrons_per_atom": 7.4, "centre_eV": -2.69, "lower_mark_eV": -5.5, "upper_mark_eV": -1.0}, "Ir 5d": {"electrons_per_atom": 7.9, "centre_eV": -3.59, "lower_mark_eV": -6.4, "upper_mark_eV": -1.3}, "P 3p": {"electrons_per_atom": 3.4, "centre_eV": -4.82, "lower_mark_eV": -7.3, "upper_mark_eV": -1.4}}, "states_at_the_fermi_level_per_eV_per_atom": 0.29, "mean_states_per_eV_per_atom_in_ranges_from_the_fermi_level": {"−1.5 to 0 eV": 0.62, "−0.3 to 0 eV": 0.29, "0 to 0.3 eV": 0.32, "0 to 1.5 eV": 0.42}, "shares_at_the_fermi_level_percent": {"Ru 4d": 26, "La 5d": 25, "P 3p": 22, "Ir 5d": 13, "La 4f": 3, "the rest": 10}, "states_at_the_fermi_level_per_eV_per_atom_of_its_element": {"La 5d": 0.37, "La 4f": 0.049, "Ru 4d": 0.37, "Ir 5d": 0.19, "P 3p": 0.16}}, "ground_state": {"method": "r²SCAN", "program": "our DFT code", "energy_above_hull_meV_per_atom": 0, "magnetic_order": "none"}, "notes_on_the_results": {"notes": ["Part of La 5d lies far down, among the s bands, which pull its lower mark down to −9.7 eV, so that isn't given as a value.", "Within 1.5 eV of the Fermi level the density of states, per eV and atom and averaged over about 0.1 eV, is highest (0.96) at −1.25 eV. Within 1.5 eV of the Fermi level it is lowest (0.29) at −0.10 eV."]}, "run_times": {"this_property": ["Our DFT code, r²SCAN single point with density of states (10 atoms, 324 k-points, 1,792-point k-mesh for the density of states): 19 s on 16 vCPUs (AMD EPYC)."]}}